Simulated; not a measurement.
{"formula": "CsBa2Al2F11", "space_group": "I4/mmm", "property": "refractive index and optical absorption", "method": {"name": "r²SCAN by independent particles, moved to HSE06's gap, without excitons, local fields, phonons or spin–orbit coupling", "program": "dft", "known_error": "In our tests on 54 crystals with direct gaps over 1.2 eV, it missed the refractive index measured below the gap by 3% on average, while Abbe numbers were about a quarter too high, and absorption near the edge was often only half the measured."}, "notes": ["The onsets rest on HSE06's gap, which is too narrow in such halides, and leave out excitons, which lower a real edge and so take back part of that error. In our tests on five, that gap lay from 1.5 eV under the measured edge of absorption to 0.3 above it.", "The remaining notes are on the crystal's structure and ground state.", "The gap of a halide in r²SCAN is typically 25 to 35% too narrow, by our tests."], "values": {"refractive_index_at_long_wavelengths": 1.45, "electronic_permittivity": 2.1, "refractive_index_at_589_nm": 1.46, "refractive_index_at_589_nm_by_polarisation": {"across c": 1.46, "along c": 1.45}, "birefringence_at_long_wavelengths": 0.005, "birefringence_at_589_nm": 0.005, "abbe_number": 110, "onset_of_direct_absorption_at_1_per_μm_eV": 9.69, "onset_above_band_gap_eV": 0.22, "onset_of_direct_absorption_at_10_per_μm_eV": 10.51, "direct_absorption_at_589_nm_per_μm": 0, "efficiency_of_an_ideal_solar_cell_0.5_μm_thick_by_direct_absorption_percent": 0.0}, "structure": {"cell": {"a": 5.979, "c": 14.575}, "sites": [["Cs", "2a", 0, 0, 0], ["Ba", "4d", 0, 0.5, 0.25], ["Al", "4e", 0, 0, 0.3763], ["F", "2b", 0, 0, 0.5], ["F", "4e", 0, 0, 0.2499], ["F", "16m", 0.2129, 0.2129, 0.37]], "relaxed_in": "r²SCAN", "starting_structure": "a calculated one, made by putting other elements into a structure from the Materials Project or the Crystallography Open Database and relaxing it with the learned potential PET-OMat"}, "ground_state": {"method": "r²SCAN", "program": "dft", "energy_above_hull_meV_per_atom": 0, "magnetic_order": "none"}, "notes_on_the_results": {"notes": ["Every transition is moved up by 1.30 eV, which makes the least direct gap 9.60 eV, as in HSE06. The band gap in HSE06 is 9.47 eV, and without phonons nothing is absorbed between the two.", "The transition across r²SCAN's least direct gap, at Γ, is allowed: its Kane energy 2|p|²/m is 1.60 eV, as a mean over polarisations (2.4 across c and 0.00 along c). That is summed over the 2 transitions within about 0.03 eV of the lowest.", "Some polarisation reaches 1 per μm at 9.63 eV, and at 9.82 eV all of them do, a spread of 0.18 eV. By axis, it is first reached at 9.63 eV across c and 9.82 eV along c.", "Up to 17 eV, the mean ε₂, smoothed by 0.1 eV, has peaks of 2.4 at 12.1 eV and 1.9 at 14.5 eV."]}, "run_times": {"this_property": ["HSE06 single point with band energies (16 atoms, 32 k-points, bands at 3 k-points): 17 s on 16 vCPUs (AMD EPYC).", "r²SCAN single point with independent-particle optics (16 atoms, 75 k-points, 132 bands, k·p interpolation between the k-points): 46 s on 4 vCPUs (AMD EPYC).", "r²SCAN single point with independent-particle optics (16 atoms, 75 k-points, 1 k-point for the optics, 53 empty bands): 17 s on 4 vCPUs (Intel Xeon).", "Together these used 8.7 vCPU-minutes."]}}